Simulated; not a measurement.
{"formula": "Mg2FeRuAs2", "space_group": "C2/m", "property": "orbital make-up of the electronic states", "method": {"name": "r²SCAN, with Löwdin's projections of the states", "program": "our DFT code", "known_error": "In our tests on 61 crystals, our DFT code and VASP agreed within 0.05 eV on a centre and 1 point on a share nine times in ten, but another choice of orbitals often changes a share by 10 to 60% of itself, and typically moves a centre by 0.1 eV, or by 0.3 for an early metal's d and 0.7 for a metal's p."}, "notes": ["Our DFT code projects the states on free atoms' orbitals, made orthogonal by Löwdin's method, and our own script averages over energy, so counts and shares are approximate.", "A shell's centre is the mean energy of the middle 80% of its filled states, over all its element's atoms, and its marks are the means around their 10% and 90% points. Its count includes its share of the bonds, so a formally empty shell has one too.", "Energies are from the Fermi level, and states are counted down to −12 eV, or −17 for As 4s and As 4p. A shell may have gaps between its marks, so its centre is a mean and needn't be a level. Weight in a distant band can pull a mark far out, and the centre too.", "Densities of states are of both spins, and are converged to about 5%, except beside narrow peaks and in dips. Those at the Fermi level are averaged over about 0.1 eV, so beside a steep edge they take in its tail.", "The rest of the states lies in shells that aren't named, such as most elements' outer s, or in no orbital, as between the atoms. Most metals' empty p shells aren't projected on, so their neighbours' counts and shares take in part of that weight.", "The remaining notes are on the crystal's structure and ground state.", "r²SCAN puts the magnetic metals Cr, Fe and Co too low in energy beside many of their compounds, so one that has been made can seem unstable, most of all where that element is among its competing phases.", "r²SCAN can give a metal moments that are too large, or that the real one lacks, and can choose the wrong order."], "structure": {"cell": {"a": 13.655, "b": 5.805, "c": 5.489, "beta": 113.52}, "sites": [["Mg", "4i", 0.1546, 0, 0.4169], ["Mg", "4i", 0.3323, 0, 0.0896], ["Fe", "4g", 0, 0.2786, 0], ["Ru", "4h", 0, 0.2597, 0.5], ["As", "4i", 0.1155, 0, 0.879], ["As", "4i", 0.3674, 0, 0.6178]], "relaxed_in": "r²SCAN", "starting_structure": "a calculated one from the Alexandria database"}, "values": {"filled_shells": {"Fe 3d": {"electrons_per_atom": 6.7, "centre_eV": -3.2, "lower_mark_eV": -5.2, "upper_mark_eV": -1.0}, "Ru 4d": {"electrons_per_atom": 7.6, "centre_eV": -2.67, "lower_mark_eV": -5.3, "upper_mark_eV": -0.7}, "As 4s": {"electrons_per_atom": 1.7, "centre_eV": -12.3, "lower_mark_eV": -13.0, "upper_mark_eV": -8.2}, "As 4p": {"electrons_per_atom": 4.3, "centre_eV": -4.46, "lower_mark_eV": -6.5, "upper_mark_eV": -1.6}}, "states_at_the_fermi_level_per_eV_per_atom": 0.45, "mean_states_per_eV_per_atom_in_ranges_from_the_fermi_level": {"−1.5 to 0 eV": 0.52, "−0.3 to 0 eV": 0.31, "0 to 0.3 eV": 0.55, "0 to 1.5 eV": 0.64}, "shares_at_the_fermi_level_percent": {"Ru 4d": 36, "Fe 3d": 27, "As 4p": 20, "As 4s": 2, "the rest": 15}, "states_at_the_fermi_level_per_eV_per_atom_of_its_element": {"Fe 3d": 0.74, "Ru 4d": 0.98, "As 4s": 0.031, "As 4p": 0.27}}, "ground_state": {"method": "r²SCAN", "program": "our DFT code", "energy_above_hull_meV_per_atom": 147, "magnetic_order": "antiferromagnetic"}, "notes_on_the_results": {"notes": ["Within 1.5 eV of the Fermi level the density of states, per eV and atom and averaged over about 0.1 eV, is highest (0.79) at +0.90 eV. Within 1.5 eV of the Fermi level it is lowest (0.27) at −0.20 eV.", "The remaining notes are on the crystal's structure and ground state.", "The crystal's relaxation began in space group Ibam with 12 atoms in the primitive cell, and didn't keep that symmetry.", "Against the structure on which the magnetic orders were first compared, the lowest one's relaxation shifts atoms by up to 0.17 Å."]}, "run_times": {"this_property": ["Our DFT code, r²SCAN single point with density of states (24 atoms, 168 k-points, 910-point k-mesh for the density of states, spin-polarised): 6.7 min on 16 vCPUs (AMD EPYC)."]}}